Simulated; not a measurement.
{"formula": "Ti5Si4", "space_group": "P4_12_12", "property": "Bader charges", "method": {"name": "r²SCAN, with Bader's analysis of the density", "program": "our DFT code", "known_error": "In our tests on over 100 crystals, our DFT code's and VASP's mean charges of an element differed by 0.01 e in the median, and by about 0.3 e at most, in perchlorates, where our DFT code's match a calculation with all the electrons."}, "notes": ["Sites are numbered by element in the order of the structure's list, and are given only where an element's atoms differ by 0.05 e or more.", "A Bader charge is not an oxidation state: in a salt it's usually smaller, and in an alloy it also counts how the atoms share the space.", "Our own script averages the atoms' charges, and gives any maximum of the density on a bond between two like atoms of a non-metal or metalloid to those atoms.", "Electrons between the atoms, as in an electride, count as an atom's unless the density has a maximum there."], "structure": {"cell": {"a": 6.684, "c": 12.157}, "sites": [["Ti", "4a", 0.1712, 0.1712, 0], ["Ti", "8b", 0.0027, 0.3457, 0.2178], ["Ti", "8b", 0.0041, 0.8507, 0.1219], ["Si", "8b", 0.0451, 0.3007, 0.8131], ["Si", "8b", 0.1426, 0.7946, 0.9228]], "relaxed_in": "r²SCAN", "starting_structure": "a calculated one from the Materials Project"}, "values": {"mean_charges_e": {"Ti": 1.23, "Si": -1.54}, "charges_of_unlike_sites_e": {"Ti1": 1.17, "Ti2": 1.31, "Ti3": 1.19}, "mean_basin_volumes_Å3": {"Ti": 10.7, "Si": 20.6}}, "ground_state": {"method": "r²SCAN", "program": "our DFT code", "energy_above_hull_meV_per_atom": 0, "magnetic_order": "none"}, "run_times": {"this_property": ["Our DFT code, r²SCAN single point with Bader charges (36 atoms, 192 k-points): 32 s on 16 vCPUs (AMD EPYC)."]}}